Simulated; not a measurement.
{"formula": "LaRh2Ge", "space_group": "Cmcm", "property": "electric field gradients and quadrupole couplings", "method": {"name": "r²SCAN", "program": "dft", "known_error": "In our tests on 74 crystals, 83 quadrupole couplings of various elements lay typically 10% from the measured ones, and within 25% four times in five, though small ones can be far off."}, "notes": ["The gradients are for atoms at rest. Vzz is the tensor's principal value of largest size. A coupling is the size of eQVzz/h, for the isotope's tabulated quadrupole moment Q (Stone, IAEA, INDC(NDS)-0833, 2021). A site's number counts its element's sites in the structure's order."], "caution": "Some of these results are doubtful; see the notes after them.", "structure": {"cell": {"a": 4.136, "b": 18.365, "c": 4.124}, "sites": [["La", "4c", 0, 0.0964, 0.25], ["Rh", "4c", 0, 0.4556, 0.25], ["Rh", "4c", 0, 0.7507, 0.25], ["Ge", "4c", 0, 0.3219, 0.25]], "relaxed_in": "r²SCAN", "starting_structure": "a calculated one from the Open Quantum Materials Database"}, "values": {"sites": {"La": {"Vzz_1e21_V_per_m2": -3.02, "asymmetry": 0.99, "isotope": "139La", "quadrupole_coupling_size_MHz": 15.0, "highest_NQR_line_MHz": 2.88}, "Rh1": {"Vzz_1e21_V_per_m2": -7.89, "asymmetry": 0.93}, "Rh2": {"Vzz_1e21_V_per_m2": 2.81, "asymmetry": 0.11}, "Ge": {"Vzz_1e21_V_per_m2": -3.83, "asymmetry": 0.0, "isotope": "73Ge", "quadrupole_coupling_size_MHz": 18.2, "highest_NQR_line_MHz": 3.03}}}, "ground_state": {"method": "r²SCAN", "program": "dft", "energy_above_hull_meV_per_atom": 0, "magnetic_order": "none"}, "notes_on_the_results": {"notes": ["At Rh1, Rh2 and Ge, a coarser mesh of k-points may change the gradient by up to a quarter, or by 0.04 × 10²¹ V/m² where it is small.", "Where the asymmetry is near 1, Vzz's sign and axis say little."]}, "run_times": {"this_property": ["r²SCAN single point with electric field gradients, 2 runs (8 atoms): 14 s (1,200 k-points) and 33 s (2,500 k-points) on 16 vCPUs (AMD EPYC)."]}}